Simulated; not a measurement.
{"formula": "AuGeAs", "space_group": "C2", "property": "band gap's change with temperature", "method": {"name": "the non-adiabatic theory of Allen, Heine and Cardona, with r²SCAN's electrons and harmonic phonons from displaced atoms in a supercell, and a learned potential's thermal expansion", "program": "VASP 6.6.1, with our DFT code for the Born charges, the electronic permittivity and the expansion's effect on the gap; UPET 0.3.1 for the learned potentials; phonopy 4.13.0 to test the phonons; and our own scripts for the force constants, the longest polar waves, Fröhlich's estimate and the expansion", "known_error": "In our tests on tetrahedral group IV, III–V and II–VI semiconductors, 12 slopes near 300 K were typically 12% off measurement, mostly too gentle, and 15 zero-point shifts 40% off (most against the values in Miglio et al., arXiv:2011.12765), mostly too large in size, but other crystals may err far more: in LiH the method missed nearly all of the gap's measured fall from 0 to 300 K."}, "notes": ["Each shift, and each change of the cell, is from the static crystal, whose atoms are at rest. A band edge's shift is positive upward in energy. The edges' wave vectors are the ground state's, and a real or warm crystal may order its valleys otherwise. Excitons, spin–orbit coupling and the phonons' anharmonicity are left out.", "The thermal expansion is by the quasi-harmonic approximation to first order, in the learned potential PET-OMAD, on a structure that the potential relaxed and DFT didn't. Its strains are put on the cell that is given, and DFT gives their effect on the gap.", "Such potentials' expansions are typically 10 to 20% off measurement, and sometimes far more, and they often err on which axis expands more.", "The phonons were calculated in one supercell, of 48 atoms and with one wave vector for its electrons, and interpolated to a mesh of 26×26×12, with a correction for longer polar waves.", "With Au, spin–orbit coupling can change an edge and its shift.", "Fröhlich's binding, αħω, is what the field of the polar phonons alone would give a carrier at its band edge, and is only for comparison. Its mass is the square of the mean of √m over directions and over the edge's bands, a polar phonon's energy from the edge.", "A band edge's k is in the reciprocal vectors of the cell that is given.", "The gap at 300 K is the ground state's gap without spin–orbit coupling plus the shift, so it has that gap's error."], "caution": "Some of these results are doubtful; see the notes after them.", "structure": {"cell": {"a": 7.51, "b": 6.267, "c": 6.338, "beta": 118.85}, "sites": [["Au", "4c", 0.2486, 0, 0.2468], ["Ge", "4c", 0.1858, 0.3693, 0.0791], ["As", "4c", 0.1853, 0.1255, 0.5851]], "relaxed_in": "r²SCAN", "starting_structure": "a calculated one from the Materials Project"}, "values": {"slope_at_300_K_meV_per_K": -0.32, "zero_point_shift_meV": -39, "shift_at_300_K_meV": -109, "change_from_0_to_300_K_meV": -70, "band_gap_at_300_K_in_r²SCAN_eV": 0.15, "by_vibrations_at_a_fixed_lattice": {"slope_at_300_K_meV_per_K": -0.28, "zero_point_shift_meV": -28, "shift_at_300_K_meV": -93}, "by_thermal_expansion": {"slope_at_300_K_meV_per_K": -0.04, "zero_point_shift_meV": -12, "shift_at_300_K_meV": -16}, "valence_edge_at_a_fixed_lattice": {"at": "a point near k = (0.6, 0, −0.33)", "slope_at_300_K_meV_per_K": 0.15, "zero_point_shift_meV": 16, "shift_at_300_K_meV": 49}, "conduction_edge_at_a_fixed_lattice": {"at": "a point near k = (0.34, 0.43, −0.54)", "slope_at_300_K_meV_per_K": -0.14, "zero_point_shift_meV": -11, "shift_at_300_K_meV": -44}, "frohlich_coupling": {"hole": 0.077, "electron": 0.054}, "frohlich_binding_meV": {"hole": 1, "electron": 1}, "frohlich_mass_m_e": {"hole": 0.29, "electron": 0.16}, "mean_electronic_permittivity": 24.5, "mean_static_permittivity": 27.1, "mean_polar_phonon_meV": 15, "mean_phonon_meV": 20, "rms_displacement_along_one_axis_pm": {"Ge": {"0 K": 4.0, "300 K": 8.7}, "As": {"0 K": 3.9, "300 K": 8.4}, "Au": {"0 K": 3.3, "300 K": 8.5}}, "volume_change_in_a_learned_potential_percent": {"0 K": 0.3, "300 K": 0.63}, "axes_change_at_300_K_in_a_learned_potential_percent": {"a": 0.34, "b": 0.19, "c": 0.29}}, "ground_state": {"method": "r²SCAN", "program": "our DFT code", "energy_above_hull_meV_per_atom": 36, "band_gap_eV": 0.26, "band_gap_with_spin_orbit_eV": 0.27, "magnetic_order": "none"}, "notes_on_the_results": {"notes": ["A second learned potential, PET-MAD, gives its own expansion, likewise of a structure that it relaxed, which moves the gap by −13 meV at 0 K and −24 meV at 300 K, with a slope of −0.070 meV/K.", "Halving that mesh moves the shifts at 0 and 300 K by 1 and 1 meV, and the slope by 0.00 meV/K.", "The conduction edge's shift was taken 0.05 Å⁻¹ from it, at the nearest point that the sums' meshes hold, which makes it less sure.", "The gap is narrower than any on which the supercell's one wave vector has been tested, so that may screen the vibrations wrongly.", "In VASP's runs for the vibrations, the gap between the wave vectors of the ground state's edges is 0.25 eV before any shift.", "The remaining notes are on the crystal's structure and ground state.", "The crystal lies 36 meV per atom above another structure of this formula, one from our own calculations in space group Cc.", "In r²SCAN, a gap as narrow as this crystal's is often half the real one, or less."]}, "run_times": {"this_property": ["Our DFT code, r²SCAN DFPT permittivity and Born charges with their ground state (6 atoms, 300 k-points, 1,690-point k-mesh for the density and further k-points of its own for the field's response): 3.1 min on 16 vCPUs (AMD EPYC).", "The learned potential PET-OMAD, relaxation, and quasi-harmonic phonons in supercells (6-atom unit cell): 2.5 min on 4 vCPUs (AMD EPYC).", "Our DFT code, r²SCAN single point, 7 runs (6 atoms, 300 k-points): 13 to 18 s each on 4 vCPUs (AMD EPYC), summing to 1.8 min.", "Our DFT code, r²SCAN single point with band energies, 7 runs (6 atoms, 175 k-points): from 11 s to 15 s (both of those: bands at 288 k-points) on 16 vCPUs (AMD EPYC), summing to 90 s.", "Our DFT code, r²SCAN single point with band energies, 4 runs (6 atoms, 175 k-points): from 11 s (bands at 1 k-point) to 13 s (bands at 26 k-points) on 4 vCPUs (AMD EPYC), summing to 48 s.", "The learned potential PET-MAD, relaxation, and quasi-harmonic phonons in supercells (6-atom unit cell): 2.7 min on 4 vCPUs (AMD EPYC)."]}}